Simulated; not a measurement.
{"formula": "Mg4MnO5", "space_group": "C2/m", "property": "effective masses", "method": {"name": "r²SCAN+U without spin–orbit coupling or phonons, as the bare bands' conductivity masses, averaged over each edge's carriers at 300 K", "program": "The DFT code and BoltzTraP2 26.3.1"}, "notes": ["A carrier's mass is the harmonic mean over directions.", "The distance to the next band is the least at one k-point, among the states within 0.1 eV of the edge.", "The masses are averaged over magnetic domains.", "The moments are held in their order, which a real crystal may have lost at 300 K. Another order, even of nearly the same energy, can halve or double a heavy mass.", "These masses can depend strongly on the U, and with the same U two codes differed by a quarter in one of our tests. Real carriers in such a crystal may hop as small polarons, which are left out.", "The remaining notes are on the crystal's structure and ground state.", "In our tests on oxides of divalent Mn or Ni, the gap in r²SCAN with a U was mostly too narrow, by up to 1.8 eV.", "r²SCAN+U can choose the wrong magnetic order, or give one to a crystal that really has none."], "caution": "Some of these results are doubtful; see the notes after them.", "structure": {"cell": {"a": 10.002, "b": 3.003, "c": 7.392, "beta": 119.58}, "sites": [["Mg", "4i", 0.2003, 0, 0.7976], ["Mg", "4i", 0.401, 0, 0.5989], ["Mn", "2a", 0, 0, 0], ["O", "2c", 0, 0, 0.5], ["O", "4i", 0.2032, 0, 0.3067], ["O", "4i", 0.395, 0, 0.1066]], "relaxed_in": "r²SCAN+U (U = 1.7 eV on Mn)", "starting_structure": "a calculated one from the Alexandria database"}, "values": {"electron_mass_mₑ": 0.37, "electron_masses_by_direction_mₑ": {"at 14° from [10−1]": 0.36, "across that direction": 0.37}, "electron_density_of_states_mass_mₑ": 0.36, "effective_density_of_conduction_states_at_300_K_per_cm3": 5.5e+18, "distance_to_the_next_conduction_band_of_its_spin_eV": 1.17, "hole_mass_mₑ": 3.8, "hole_masses_by_direction_mₑ": {"at 18° from the normal to the ab plane": 2.6, "along b": 3.2, "at 18° from a": 12}, "hole_density_of_states_mass_mₑ": 5.1, "effective_density_of_valence_states_at_300_K_per_cm3": 2.9e+20, "distance_to_the_next_valence_band_of_its_spin_eV": 0.05}, "ground_state": {"method": "r²SCAN+U", "program": "dft", "energy_above_hull_meV_per_atom": 16, "magnetic_order": "antiferromagnetic"}, "notes_on_the_results": {"notes": ["The magnetic cell is twice as large as the crystal's primitive cell. That folds the bands, so the next band can be the same one, brought from another wavevector."], "on_the_method": {"known_error": "We have no test on magnets or on bands as narrow as its holes', whose masses depend strongly on the functional and the U, and whose real carriers often hop as small polarons."}}, "run_times": {"this_property": ["r²SCAN+U single point with band energies, 5 runs (20 atoms, 210 k-points, spin-polarised): from 32 s (bands at 320 k-points) to 44 s (bands at 302 k-points) on 16 vCPUs (AMD EPYC), summing to 3.1 min.", "BoltzTraP2, band interpolation and Boltzmann transport (20 atoms, 6 bands, 679 irreducible k-points): 12 s on 4 vCPUs (Intel Xeon).", "Together these used 51 vCPU-minutes."]}}